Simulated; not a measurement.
{"material": "amorphous Zr₀.₈Zn₀.₂O₁.₈ on GaN", "family": "amorphous insulators on GaN and silicon carbide", "design": {"channel": "GaN", "host": "Zr", "guest": "Zn", "share": 0.2, "nitrogen": 0}, "what": "band alignment of amorphous Zr₀.₈Zn₀.₂O₁.₈ on GaN(0001)", "method": "The line-up is the mean of 10 stacks in r²SCAN, and the insulator's edges are the median of 6 vibrating cells in dielectric-dependent PBE0. All were quenched with the learned potential PET-MAD. The channel's edges are HSE06's, with spin–orbit coupling. The code is our DFT code, but for the channel's lattice and spin–orbit shift and the permittivity, which are VASP's. The interfaces are abrupt, with no interlayer. A stack has a gap if r²SCAN gives it over 0.3 eV at its one k-point. The others are averaged in, and the barriers are unsound if they are the majority. The optical permittivity is from r²SCAN in VASP.", "check_against_measurements": {"summary": "Barriers for holes were compared with 18 photoemission values from three groups, mostly of simple oxides on GaN. A change of insulator within one group's values was 0.63 eV off, against 1.03 eV for predicting no change, but among the metal oxides alone it was hardly better than predicting no change. Barriers for electrons failed the same check (1.6 eV off, no better than no change), and oxynitrides, the interface's own dipole and the other properties are unchecked.", "properties": {"barrier for holes": {"bar": "missed, with an error in a change of 0.63 eV, where 0.5 was allowed and predicting no change gives 1.03", "least_change_taken_as_resolved": "0.65 eV"}}, "failed": {"barrier for electrons": "an error in a change of 1.63 eV, against a bar of 0.50 and 1.60 for predicting no change"}}, "known_limit": "Against 12 measured cases on GaN and SiC, ten of this method's conduction edges were within about 0.8 eV, as often high as low. MgO's was about 3 eV too low, and that of an oxide of Al and Ti 1.5 eV too high. So a change in the barrier for electrons between insulators was no better than predicting none.", "caveats": ["By our own rule, a cell is partly crystallised if its cations' strongest Bragg peak is over half a perfect crystal's. Glassy ones have 0.15 to 0.4 of it, and some lie between.", "The hybrid's gaps of these glasses can miss those of real films by about 2 eV either way. Silica's is 9.9 eV against a measured 8.9 (Afanas'ev and Stesmans, 2000), and MgO's barriers on GaN are 2.3 eV for holes and 0.1 for electrons, against a measured 1.2 and 2.8 (Supardan and colleagues, 2019)."], "against_photoemission": "This very pair wasn't compared. In the check's ZrO₂ on GaN, the insulator's conduction edge over the channel's valence edge is 0.32 eV below one group's measured value, and the barrier for holes is 0.75 eV above one group's measured value. This design may miss by another amount.", "percent_of_stacks_with_a_gap": 100.0, "channel_gap_ev": 3.154, "values": {"electron_barrier_ev": 1.496, "hole_barrier_ev": 0.769, "insulator_gap_ev": 5.42, "density_g_cm3": 5.345, "optical_permittivity": 4.417}, "standard_errors_of_sampling": {"electron_barrier_ev": 0.107, "hole_barrier_ev": 0.109, "insulator_gap_ev": 0.128, "density_g_cm3": 0.089, "optical_permittivity": 0.086}, "partly_crystallised_but_counted_with_the_rest": {"stacks": "0 of 10", "cells_of_the_glass": "0 of 6"}, "definitions": "The barrier for holes is the channel's valence edge less the insulator's, and that for electrons is the insulator's conduction edge less the channel's. By our own rule, the glass's valence edge passes over one filled level for every 20 anions, which in oxides usually puts it 0.2 to 0.7 eV under the highest, and with nitrogen can put it further. Its conduction edge passes over up to as many empty levels that are spread over fewer than ten atoms.", "run_times": ["r²SCAN and HSE06 on the channel's crystal in our DFT code (4 atoms): 11 s on 16 vCPUs (Intel Xeon).", "melt, quench and vibrations of the glass with PET-MAD, 6 runs (98 atoms): 1,277 to 1,939 s each on 4 vCPUs (AMD EPYC).", "r²SCAN relaxation of the glass in our DFT code, 6 runs (98 atoms): 162 to 649 s each on 16 vCPUs (Intel Xeon).", "levels of the glass in our DFT code, once with HSE06 and twice with dielectric-dependent PBE0, 6 runs (98 atoms): 333 to 477 s each on 16 vCPUs (Intel Xeon).", "melt and quench of the insulator on the channel with PET-MAD, 10 runs (289 atoms): 684 to 1,888 s each on 16 vCPUs (AMD EPYC, Intel Xeon).", "r²SCAN relaxation of the stack in our DFT code, 10 runs (379 atoms): 549 to 1,108 s each on 16 vCPUs (Intel Xeon)."]}